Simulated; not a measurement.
{"property": "hyperfine couplings of a paramagnetic defect, as ESR and ENDOR would see them", "host": "rock-salt MgO", "formula": "MgO", "defect": "Ag on a site of Mg", "symbol": "Ag_Mg", "charge": 0, "spin_S": "1/2", "method": "Every coupling is calculated by DFT, and not measured, in the plane-wave PAW program VASP 6.6.1 (a patched build), with the tensors as in Szász, Hornos, Marsman and Gali (Phys. Rev. B 88, 075202). Each is under its method's name: the screened hybrid HSE06; DD-PBE0, an unscreened hybrid with a share of 1/ε∞ = 0.333 of exact exchange (with ε∞ from r²SCAN in our DFT code); the meta-GGA r²SCAN; or the GGA PBEsol. With less exact exchange a trapped carrier tends to spread further. The cell has 160 sites, on r²SCAN's lattice from our DFT code, with the Γ point alone, a cutoff of 405 eV and the PAW files Ag_sv_GW, Mg_pv and O. The starting structure and the spin came from an earlier search over sites, shapes and spins, in r²SCAN and HSE06 in our DFT code. Further HSE06 relaxations in that program led to a lower state, which is the one used here. HSE06 relaxed it at that spin, aiming at forces under 0.05 eV/Å. Each method was then made self-consistent at that one structure and spin, from HSE06's orbitals. The contact term includes VASP's perturbative term for the core's polarisation at Ag and O, which VASP finds with a GGA's potential in every method. It leaves out the frozen core's polarisation at Mg. The calculation is scalar-relativistic, with no spin–orbit coupling, and so has no g shift and no orbital term. It has no vibrations either. Nuclear spins, moments and abundances are from EasySpin's table, after Stone (IAEA INDC(NDS)-0658 and 0650).", "lab_check": "For transition-metal guests' own nuclei, the method missed its check against 28 measured couplings: HSE06's median error in a coupling's size was 39%, with 8 within 30%. DD-PBE0's was 39%, r²SCAN's 51% and PBEsol's 48%. Even the 16 d³ and d⁵ ions of V to Fe, which have little orbital moment, were all too small in size in HSE06, by 30 to 57%. The 5 d⁷ and d⁸ ions of Co, Ni and Cu, whose orbital term is left out, were all too large, by 15 to 216%. For nuclei other than transition-metal guests' own, the method passed its check against 73 measured couplings of 45 centres: HSE06's median error in a coupling's size was 7%, with 65 within 30%. DD-PBE0's was 7%, r²SCAN's 10% and PBEsol's 19%. HSE06's median error in 16 measured quadrupole couplings' sizes was 8%, and 58 of 71 centres had the point group of their source's model. Signs weren't checked, and many of the measured values were read from abstracts or from others' tables. Another 8 measured centres have no finished calculation.", "known_error": "In tests in HSE06 on a few centres, the largest coupling of the atom with the most spin changed by up to 7% in a cell twice as large (5 centres, in SiC, AlN, Si₃N₄ and HfO₂), by up to 3% with a higher cutoff and finer grids (9 centres), and by under 1% when relaxed further (10). In the first two of those tests, weaker couplings changed by up to 11% and 6%. All of those were at the Γ point. For five more centres in smaller cells of InGaZnO₄, In₂O₃ and ZnO, three of them at a mean-value point, the higher cutoff and finer grids changed none by over 4%. In narrower gaps the spin reaches further, and the errors are larger: for Se⁺ in Si, in PBEsol, 512 sites on a mesh changed the nearest Si's coupling by about 20%, and a weaker one by over a factor of two. Each PAW file was tested on a few small radicals or free ions, against all-electron X2C in PySCF in the same functional, with the coupling's operator by our own code. Each isotope below has VASP's error in a for the worst test with s-like spin, and for the worst with pure p or d spin, whose a comes from polarisation alone, where there was such a test. Those errors are percentages of the all-electron HSE06 value, and a positive one lies on the side away from zero. With p or d spin, much of r²SCAN's and PBEsol's difference from HSE06 in a is this error in the core's treatment, so b and the atoms' spins compare the functionals more fairly. The field gradients weren't tested in that way. Quadrupole couplings of B, Zn, Ga, Ge and In may be somewhat off. Searching 47 defects again, with three times the random moves, found a state that was over 0.1 eV lower at 5 of their 154 stable charges (3%), all in oxides.", "definitions": "Couplings are for H = S·A·I, with the state's whole spin S, and include the sign of the isotope's magnetic moment. The isotropic part a is the contact term. The axial part b is half of the dipolar principal value of largest size, so an axial tensor has a + 2b along its axis and a − b across it. At g = 2, 28.0 MHz splits a line by 1 mT. Vzz is the electric field gradient's principal value of largest size, and η is |Vxx − Vyy|/|Vzz|. In the methods other than HSE06, b and Vzz are from the principal values whose axes lie nearest to HSE06's. An atom's spin is the net spin, in electrons, of all the space that is nearer to it than to any other atom, so a vacancy's is shared among its neighbours. The parts by angular momentum are those within its PAW sphere, which misses much of a diffuse orbital and can take in some of a neighbour's. Places are in Å from the defect's middle. They and the axes are in the Cartesian frame of the primitive cell below. A small v is a vacancy.", "notes": ["Spin lies in the d shell of Ag. Except in high-spin d⁵ and octahedral d³, the missing orbital term can change its couplings by up to a factor of three, or even their sign."], "structure_in_HSE06": {"in_words": "One Ag lies on a 6-fold site of Mg, with 6 O at 2.17 to 2.31 Å.", "atoms_as_element_x_y_z_spin": ["Ag 0.00 0.00 0.00 0.50", "O 0.00 0.00 2.17 0.12", "O 0.00 0.00 -2.17 0.12", "O -2.17 0.00 0.00 0.12", "O 2.17 0.00 0.00 0.12", "O 0.00 2.31 0.00 -0.01", "O 0.00 -2.31 0.00 -0.01"]}, "spin_on_all_atoms_by_element": {"HSE06": {"Ag": 0.5, "Mg": 0.0, "O": 0.49}, "DD-PBE0": {"Ag": 0.53, "Mg": 0.0, "O": 0.47}, "r²SCAN": {"Ag": 0.46, "Mg": 0.01, "O": 0.53}, "PBEsol": {"Ag": 0.43, "Mg": 0.01, "O": 0.55}}, "isotopes": {"¹⁰⁷Ag": {"I": "1/2", "γ/2π_MHz/T": -1.731, "natural_abundance_percent": 51.839, "tests_on_radicals": {"with pure d spin": {"all_electron_a_in_HSE06_MHz": 108, "VASP's_error_percent": {"HSE06": 2}}, "with s-like spin": {"all_electron_a_in_HSE06_MHz": -1759, "VASP's_error_percent": {"HSE06": 1, "r²SCAN": 1, "PBEsol": 0}}, "VASP's_error_in_b_in_HSE06_percent": 1}}, "¹⁷O": {"I": "5/2", "γ/2π_MHz/T": -5.774, "Q_barn": -0.0256, "natural_abundance_percent": 0.038, "tests_on_radicals": {"with s-like spin": {"all_electron_a_in_HSE06_MHz": -275, "VASP's_error_percent": {"HSE06": 3, "r²SCAN": 15, "PBEsol": 6}}, "with pure p spin": {"all_electron_a_in_HSE06_MHz": -58.8, "VASP's_error_percent": {"HSE06": 5, "r²SCAN": 69, "PBEsol": 19}}, "VASP's_error_in_b_in_HSE06_percent": 2}}, "²⁵Mg": {"I": "5/2", "γ/2π_MHz/T": -2.608, "Q_barn": 0.199, "natural_abundance_percent": 10.0, "tests_on_radicals": {"with s-like spin": {"all_electron_a_in_HSE06_MHz": -177, "VASP's_error_percent": {"HSE06": 0, "r²SCAN": -6, "PBEsol": 0}}, "VASP's_error_in_b_in_HSE06_percent": 1}}}, "about_the_shells": "No symmetry was imposed on the runs. The approximate point group has those of the crystal's operations that keep the nearby atoms within 0.07 Å (0.2 Å in a flexible network, if its bonds match), and the main spins and their couplings within 15%, in HSE06 or on a mesh if one was run. Spins and tensors are averaged over it, since the supercell and its k-point often have less symmetry than the defect. Where they split like nuclei by more than that, the group found is too low. A shell is the nuclei of one element that lie about as far from the defect's middle and whose principal values match within about 5% of the largest, by symmetry or by chance. Its values are their mean, and its place, neighbours and axis are those of one of them. Only the defect's own atoms, those with the most spin and the most strongly coupled are given, and none that lies nearly as close to the defect's image in the next cell. The values are for one frozen structure, whose spin can be gathered on fewer atoms than ESR finds. A real centre that hops or tunnels between like distortions shows their average, and one on another of the host's sites may differ.", "approximate_point_group": "D4h", "shells": [{"nucleus": "¹⁰⁷Ag", "count": 1, "role": "the defect's own and the one with the most spin in HSE06", "place_Å": "0.00 0.00 0.00", "neighbours": "6 O at 2.17 to 2.31 Å", "spin_on_each_atom": {"HSE06": 0.503, "DD-PBE0": 0.531, "r²SCAN": 0.463, "PBEsol": 0.435}, "spin_in_its_sphere_in_HSE06": {"s": -0.005, "p": -0.005, "d": 0.528}, "isotropic_a_MHz": {"HSE06": 112, "DD-PBE0": 129, "r²SCAN": 97.8, "PBEsol": 56.2}, "core's_part_of_a_in_HSE06_MHz": 20.9, "axial_b_MHz": {"HSE06": 34.4, "DD-PBE0": 36.0, "r²SCAN": 31.0, "PBEsol": 30.1}, "principal_values_in_HSE06_MHz": [181, 78.0, 78.0], "axis_of_b_in_HSE06": "0.00 1.00 0.00"}, {"nucleus": "¹⁷O", "count": 4, "place_Å": "0.00 0.00 2.17", "from_the_nearest_atom_with_the_most_spin_Å": 2.17, "neighbours": "5 Mg at 2.06 to 2.14 Å and 1 Ag at 2.17 Å", "spin_on_each_atom": {"HSE06": 0.121, "DD-PBE0": 0.117, "r²SCAN": 0.127, "PBEsol": 0.128}, "spin_in_its_sphere_in_HSE06": {"s": 0.006, "p": 0.106}, "isotropic_a_MHz": {"HSE06": -44.4, "DD-PBE0": -47.3, "r²SCAN": -48.9, "PBEsol": -36.6}, "core's_part_of_a_in_HSE06_MHz": 17.3, "axial_b_MHz": {"HSE06": -21.2, "DD-PBE0": -20.8, "r²SCAN": -21.8, "PBEsol": -20.9}, "principal_values_in_HSE06_MHz": [-86.8, -23.3, -23.2], "axis_of_b_in_HSE06": "0.00 0.00 1.00", "quadrupole_coupling_eQVzz/h_MHz": {"HSE06": -3.1, "DD-PBE0": -3.02, "r²SCAN": -3.08, "PBEsol": -3.19}, "η_in_HSE06": 0.03}, {"nucleus": "¹⁷O", "count": 2, "place_Å": "0.00 2.31 0.00", "from_the_nearest_atom_with_the_most_spin_Å": 2.31, "neighbours": "5 Mg at 1.96 to 2.10 Å and 1 Ag at 2.31 Å", "spin_on_each_atom": {"HSE06": -0.007, "DD-PBE0": -0.008, "r²SCAN": -0.007, "PBEsol": -0.005}, "spin_in_its_sphere_in_HSE06": {"s": -0.001, "p": -0.005}, "isotropic_a_MHz": {"HSE06": 6.26, "DD-PBE0": 6.93, "r²SCAN": 6.34, "PBEsol": 3.68}, "core's_part_of_a_in_HSE06_MHz": -0.75, "axial_b_MHz": {"HSE06": 0.22, "DD-PBE0": 0.27, "r²SCAN": 0.23, "PBEsol": 0.01}, "principal_values_in_HSE06_MHz": [6.7, 6.04, 6.04], "axis_of_b_in_HSE06": "0.00 1.00 0.00", "quadrupole_coupling_eQVzz/h_MHz": {"HSE06": 0.22, "DD-PBE0": 0.24, "r²SCAN": 0.27, "PBEsol": 0.09}, "η_in_HSE06": 0.0}, {"nucleus": "²⁵Mg", "count": 4, "place_Å": "0.00 0.00 -4.23", "from_the_nearest_atom_with_the_most_spin_Å": 4.23, "neighbours": "6 O at 2.06 to 2.11 Å", "spin_on_each_atom": {"HSE06": 0.006, "DD-PBE0": 0.006, "r²SCAN": 0.007, "PBEsol": 0.007}, "spin_in_its_sphere_in_HSE06": {"s": 0.001, "p": 0.002, "d": 0.001}, "isotropic_a_MHz": {"HSE06": -2.11, "DD-PBE0": -2.0, "r²SCAN": -2.27, "PBEsol": -2.67}, "axial_b_MHz": {"HSE06": -0.41, "DD-PBE0": -0.39, "r²SCAN": -0.45, "PBEsol": -0.42}, "principal_values_in_HSE06_MHz": [-2.93, -1.71, -1.7], "axis_of_b_in_HSE06": "0.00 0.00 1.00", "quadrupole_coupling_eQVzz/h_MHz": {"HSE06": -1.08, "DD-PBE0": -1.11, "r²SCAN": -1.13, "PBEsol": -0.9}, "η_in_HSE06": 0.44}, {"nucleus": "²⁵Mg", "count": 4, "place_Å": "2.11 0.00 2.11", "from_the_nearest_atom_with_the_most_spin_Å": 2.99, "neighbours": "6 O at 2.09 to 2.11 Å", "spin_on_each_atom": {"HSE06": -0.003, "DD-PBE0": -0.003, "r²SCAN": -0.003, "PBEsol": -0.002}, "isotropic_a_MHz": {"HSE06": 0.83, "DD-PBE0": 0.83, "r²SCAN": 0.85, "PBEsol": 0.83}, "axial_b_MHz": {"HSE06": -0.09, "DD-PBE0": -0.1, "r²SCAN": -0.09, "PBEsol": -0.09}, "principal_values_in_HSE06_MHz": [0.99, 0.85, 0.64], "axis_of_b_in_HSE06": "0.71 0.00 0.71", "quadrupole_coupling_eQVzz/h_MHz": {"HSE06": 0.96, "DD-PBE0": 0.96, "r²SCAN": 0.99, "PBEsol": 0.89}}], "agreement_between_methods": {"about": "Each is against HSE06. The overlap is 1 − Σ|s − s′|/Σ(|s| + |s′|) over all atoms, and is 1 where their spins are the same. The counts and the mean are over the shells above that have a principal value of 5 MHz or more in HSE06, and the mean is of the changes' sizes, in the principal value whose axis lies nearest to that of HSE06's largest.", "DD-PBE0": {"overlap_of_the_atoms'_spins": 0.97, "shells_with_the_same_sign_of_a": "3 of 3", "same_strongest_shell": true, "mean_change_in_the_largest_principal_value_percent": 8}, "r²SCAN": {"overlap_of_the_atoms'_spins": 0.96, "shells_with_the_same_sign_of_a": "3 of 3", "same_strongest_shell": true, "mean_change_in_the_largest_principal_value_percent": 7}, "PBEsol": {"overlap_of_the_atoms'_spins": 0.94, "shells_with_the_same_sign_of_a": "3 of 3", "same_strongest_shell": true, "mean_change_in_the_largest_principal_value_percent": 30}}, "host_crystal": {"space_group": "Fm-3m", "primitive_cell_Å": ["2.1019 -2.1019 0.0000", "-2.1019 0.0000 -2.1019", "2.1019 2.1019 0.0000"], "supercell_matrix": [[1, 4, 5], [-1, -2, 3], [3, -2, -1]], "nearest_image_Å": 12.6}, "run_times": ["a rough start in PBEsol or PBEsol+U, an HSE06 relaxation, and the couplings in HSE06 and then in the three other methods, in VASP (160 atoms): 5,322 s on 16 vCPUs (AMD EPYC)."]}